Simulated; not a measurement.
{"formula": "Co2Si", "space_group": "Pnma", "property": "relaxed structure and ground state", "method": {"name": "revPBE+D3", "program": "dft", "in_general": "The crystal is relaxed with density functional theory in a plane-wave PAW code, using revPBE+D3, with spin. That is revPBE, a GGA functional, with the D3(BJ) correction for dispersion forces. DFT starts from a learned potential's guess (PET-MAD or PET-OMat) where that lies near the starting structure, and from the starting structure too where the guess goes far. A few collinear magnetic orders are tried wherever a moment survives, and the relaxation keeps the starting symmetry unless such an order lowers it. All this is at 0 K, for perfectly ordered crystals, without zero-point energy, spin–orbit coupling or a Hubbard U."}, "values": {"volume_Å3_per_atom": 10.12, "density_g_per_cm3": 7.98, "formation_energy_eV_per_atom": -0.605, "band_gap_eV": 0.0, "magnetic_order": "ferromagnetic", "net_spin_moment_μB_per_formula_unit": 0.44, "largest_atomic_spin_moment_μB": 0.31}, "structure": {"cell": {"a": 4.78, "b": 3.659, "c": 6.943}, "sites": [["Co", "4c", 0.0391, 0.25, 0.2193], ["Co", "4c", 0.173, 0.25, 0.5653], ["Si", "4c", 0.1976, 0.25, 0.8954]], "relaxed_in": "revPBE+D3", "starting_structure": "a measured one from the Crystallography Open Database", "before_relaxation": {"space_group": "Pnma", "cell": {"a": 4.918, "b": 3.738, "c": 7.109}, "sites": [["Co", "4c", 0.038, 0.25, 0.218], ["Co", "4c", 0.174, 0.25, 0.562], ["Si", "4c", 0.202, 0.25, 0.889]]}}, "measured": ["Measured at an unlisted temperature: a = 4.918 Å, b = 3.738 Å and c = 7.109 Å (Wyckoff, Crystal Structures, volume 1, 1963; COD 9009209). The relaxed volume is 7.1% smaller. In the measured cell, the relaxed fractional coordinates put every atom within 0.05 Å of its measured place."], "notes_on_the_results": {"notes": ["Relaxed Co₂Si: space group Pnma, 12 atoms in the primitive cell, 10.12 Å³ per atom, 7.98 g/cm³", "Neighbours: Co1 has 5 Si (2 at 2.29, 1 at 2.37 and 2 at 2.53 Å) and 8 Co at 2.43 to 2.64 Å. Co2 has 5 Si (2 at 2.26, 2 at 2.29 and 1 at 2.52 Å) and 8 Co at 2.49 to 2.64 Å. Si has 10 Co at 2.26 to 2.53 Å. The shortest Si–Si distance is 3.00 Å.", "Formation energy: −0.605 eV per atom, from ferromagnetic hcp Co (space group P6_3/mmc) and Si (space group Fd-3m).", "Magnetism: undecided, since the lowest states are too close to rank with confidence. One has no moments, and the results here are for another, which is ferromagnetic, with a net moment of 0.44 μB per formula unit (μ₀M = 0.168 T). The moments within atomic spheres, whose radii are about 0.4 of each atom's shortest bond and so grow with it, are Co1 0.31, Co2 0.18 μB. DFT often gives a metal weak moments that the real one lacks, so these may not be real.", "This is the lowest state found from seven collinear starts. On the structure relaxed from parallel spins, rougher runs with fewer k-points give the states these energies in meV per Co: parallel, 0; no moments, +3.9. With each relaxed and with the full k-points, the best other state lies 3.9 meV per Co higher.", "Band gap (revPBE+D3): none, so it is a metal. The density of states at the Fermi level, averaged over about 0.1 eV, is 0.80 per eV per atom. Its spin polarisation is 25%, in favour of the majority spin."]}, "run_times": {"this_calculation": ["revPBE+D3 single point, 5 runs (12 atoms): from 6 s (280 k-points, light settings) to 12 s (700 k-points) on 4 vCPUs (AMD EPYC), summing to 44 s.", "revPBE+D3 single point (12 atoms, 700 k-points, spin-polarised): 13 s on 16 vCPUs (AMD EPYC).", "revPBE+D3 relaxation, 3 runs (12 atoms, 6 steps): from 10 s to 15 s (both of those: 320 k-points, spin-polarised) on 16 vCPUs, summing to 38 s.", "revPBE+D3 single point, 4 runs (12 atoms, 280 k-points, spin-polarised, light settings): 84 s to 2.2 min each on 4 vCPUs (AMD EPYC), summing to 7.1 min.", "revPBE+D3 single point, 4 runs (12 atoms, 280 k-points, spin-polarised, light settings): 43 s to 1.7 min each on 16 vCPUs, summing to 5.0 min.", "revPBE+D3 single point with band energies (12 atoms, 700 k-points, bands at 310 k-points, spin-polarised): 14 s on 16 vCPUs (AMD EPYC).", "s-dftd3, D3 dispersion energies at several volumes (12 atoms): 1 s on 4 vCPUs (AMD EPYC).", "Together these used 2.1 vCPU-hours."]}}